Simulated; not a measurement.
{"formula": "NaScSn2F8", "space_group": "P-1", "property": "band gap", "method": {"name": "HSE06, without phonons or spin–orbit coupling, but for the values that name the coupling", "program": "dft"}, "notes": ["The change that spin–orbit coupling makes to the gap is from HSE06 made self-consistent with it.", "Coordinates of k are in the reciprocal axes of the conventional cell."], "caution": "The crystal's structure or ground state is in some doubt; see the notes after the results.", "values": {"band_gap_eV": 5.22, "gap_type": "indirect", "valence_top_at": "zone-boundary point k = (0.5, 0.5, 0)", "conduction_bottom_at": "zone-boundary point k = (0, 0.5, 0)", "least_direct_gap_eV": 5.41, "least_direct_gap_at": "zone-boundary point k = (0, 0.5, 0)", "band_gap_with_spin_orbit_eV": 5.2, "least_direct_gap_with_spin_orbit_eV": 5.39}, "structure": {"cell": {"a": 5.396, "b": 5.428, "c": 7.763, "alpha": 68.37, "beta": 65.52, "gamma": 77.71}, "sites": [["Na", "1a", 0, 0, 0], ["Sc", "1b", 0, 0, 0.5], ["Sn", "2i", 0.4185, 0.4718, 0.8008], ["F", "2i", 0.3477, 0.2038, 0.358], ["F", "2i", 0.0729, -0.1342, 0.7517], ["F", "2i", 0.2337, 0.6826, 0.4292], ["F", "2i", 0.3033, 0.6691, 0.0451]], "relaxed_in": "r²SCAN+rVV10", "starting_structure": "a calculated one from the Alexandria database"}, "ground_state": {"method": "r²SCAN+rVV10", "program": "dft", "energy_above_hull_meV_per_atom": 50, "band_gap_eV": 4.41, "band_gap_with_spin_orbit_eV": 4.39, "magnetic_order": "none"}, "notes_on_the_results": {"notes": ["The remaining notes are on the crystal's structure and ground state.", "The crystal's relaxation moved far from the starting structure.", "The crystal's strongest bonds, judged by their lengths, formed layers before its relaxation, and now form a three-dimensional network."], "on_the_method": {"known_error": "In our tests on ten ionic halides to which it gave 4 to 6 eV, HSE06 was 1.1 to 2.6 eV narrower than the measured band gap."}}, "run_times": {"this_property": ["HSE06 single point with band energies, 2 runs (12 atoms): 12 s (18 k-points, bands at 2 k-points) and 17 s (36 k-points, bands at 6 k-points) on 16 vCPUs (Intel Xeon).", "HSE06+SOC single point with band energies (12 atoms, 18 k-points, bands at 2 k-points): 67 s on 16 vCPUs (Intel Xeon).", "Together these used 26 vCPU-minutes."]}}